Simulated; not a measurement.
{"formula": "BaZnTeO5", "space_group": "C2/c", "property": "relaxed structure and formation energy", "method": {"name": "r²SCAN", "program": "dft", "known_error": "On oxides and halides in our tests, it missed measured formation enthalpies by 0.07 eV per atom and volumes by 1% on average. Its competing phases and elements may have used any of our builds. Put on one zero, their energies agreed within 0.13 meV per atom in nine of ten, but about one magnetic run in fifty ended in another state."}, "notes": ["A learned potential took the relaxation's first steps, and DFT finished it. No distortion of lower symmetry was looked for, except any that an order of spins or orbitals brings, so the crystal may be unstable against one.", "The values with spin–orbit coupling rest on a further run, with no atom moved. All the others leave it out.", "The hull is built from a list of measured and predicted phases of these elements, in the same method. Most of those were relaxed by a learned potential and then loosely by DFT, which in a few left the potential's cell as it was.", "A label such as O1 counts that element's sites, in the structure's order.", "The formation energy is relative to bcc Ba, hcp Zn, trigonal Te and O₂ molecules.", "Our list of phases has no other structure of this formula, so none was compared.", "The gap of an oxide of Zn, Cd, In or tetravalent Sn in r²SCAN is often half the real one."], "structure": {"cell": {"a": 6.968, "b": 9.608, "c": 7.46, "beta": 112.56}, "sites": [["Ba", "4e", 0, 0.337, 0.25], ["Zn", "4e", 0, 0.6939, 0.25], ["Te", "4a", 0, 0, 0], ["O", "4e", 0, 0.0599, 0.25], ["O", "8f", 0.0904, 0.1853, 0.587], ["O", "8f", 0.2153, 0.4384, 0.9203]], "relaxed_in": "r²SCAN", "before_relaxation": {"source": "a calculated one from the Alexandria database", "space_group": "C2/c", "cell": {"a": 7.148, "b": 9.753, "c": 7.602, "beta": 113.92}, "sites": [["Ba", "4e", 0, 0.3354, 0.25], ["Zn", "4e", 0, 0.6958, 0.25], ["Te", "4a", 0, 0, 0], ["O", "4e", 0, 0.0602, 0.25], ["O", "8f", 0.0898, 0.1863, 0.5866], ["O", "8f", 0.2154, 0.4405, 0.9145]]}}, "values": {"formation_energy_eV_per_atom": -1.855, "energy_above_hull_meV_per_atom": 26, "cohesive_energy_eV_per_atom": 4.35, "band_gap_eV": 2.2, "gap_is_direct": true, "least_direct_gap_eV": 2.2, "density_g_per_cm3": 5.91, "volume_Å3_per_atom": 14.41, "magnetic_order": "none", "formation_energy_with_spin_orbit_eV_per_atom": -1.846, "band_gap_with_spin_orbit_eV": 2.2, "least_direct_gap_with_spin_orbit_eV": 2.2, "dimensions_of_bonding": 3, "is_polar": false, "nearest_neighbours_Å": {"Te–O": 1.92, "Zn–O": 1.95, "Ba–O": 2.65}, "neighbours": {"Ba": "9 O (7 at 2.65 to 2.76 and 2 at 3.48 Å) and 1 Zn at 3.43 Å [2 more O at 3.81 Å]", "Zn": "4 O (2 at 1.95 and 2 at 2.00 Å) [ZnO₄ tetrahedron, angles 101 to 115°]", "Te": "6 O (2 at 1.92, 2 at 1.93 and 2 at 1.95 Å) [TeO₆ octahedron, angles 86 to 94°]", "O1": "2 Te at 1.95 Å (146° apart) and 1 Ba at 2.66 Å", "O2": "1 Te at 1.92 Å, 1 Zn at 1.95 Å (Te–O–Zn 128°) and 2 Ba at 2.65 and 2.76 Å", "O3": "1 Te at 1.93 Å, 1 Zn at 2.00 Å (Te–O–Zn 145°) and 2 Ba at 2.66 and 3.48 Å"}, "shortest_distances_of_other_pairs_Å": {"Ba–Te": 3.62}, "lowest_mixture_of_other_formulas": [{"formula": "BaTeO4", "space_group": "Pbcn", "share_of_atoms": 0.375, "formation_energy_eV_per_atom": -1.948, "structure_is_from": "the Materials Project"}, {"formula": "Ba2ZnTeO6", "space_group": "Fm-3m", "share_of_atoms": 0.312, "formation_energy_eV_per_atom": -2.208, "structure_is_from": "the Materials Project"}, {"formula": "Zn3TeO6", "space_group": "C2/c", "share_of_atoms": 0.312, "formation_energy_eV_per_atom": -1.472, "structure_is_by_analogy": true}], "energy_above_that_mixture_meV_per_atom": 26}, "notes_on_the_results": {"notes": ["Through its 9 O, Ba shares edges with 4 Ba, 3 Zn and 4 Te, and corners with 2 Zn and 2 Te. Through its 4 O, Zn shares edges with 3 Ba, and corners with 2 Ba and 4 Te. Through its 6 O, Te shares edges with 4 Ba, and corners with 2 Ba, 4 Zn and 2 Te (Te–O–Te 146°).", "No moments survive from a start with parallel spins.", "The band gap is direct, at Γ."]}, "run_times": {"relaxation_and_ground_state": ["r²SCAN single point, 2 runs (16 atoms): 11 s (30 k-points) and 18 s (45 k-points, spin-polarised) on 4 vCPUs (AMD EPYC).", "r²SCAN single point (16 atoms, 180 k-points): 10 s on 16 vCPUs (AMD EPYC).", "r²SCAN relaxation (16 atoms, 45 k-points, 6 steps): 11 s on 16 vCPUs (AMD EPYC).", "r²SCAN single point with band energies (16 atoms, 45 k-points, bands at 106 k-points): 13 s on 16 vCPUs (AMD EPYC).", "r²SCAN single point with band energies (16 atoms, 45 k-points, bands at 5 k-points): 14 s on 4 vCPUs (AMD EPYC).", "r²SCAN+SOC single point with band energies (16 atoms, 30 k-points, bands at 10 k-points): 14 s on 16 vCPUs (AMD EPYC).", "Together these used 16 vCPU-minutes."]}}